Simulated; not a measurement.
{"formula": "CsEuBrCl2", "space_group": "P4/mbm", "property": "band gap", "method": {"name": "HSE06, without phonons or spin–orbit coupling", "program": "our DFT code", "known_error": "In our tests on three rock-salt chalcogenides of divalent europium, HSE06's gap was 1 to 1.5 eV narrower than the measured one, and we have no test on its other compounds."}, "notes": ["With divalent europium this gap depends on the code: VASP's is usually about 0.3 eV narrower than our DFT code's.", "HSE06 with spin–orbit coupling isn't set up here for magnets.", "The remaining notes are on the crystal's structure and ground state.", "r²SCAN can make the volume of a compound of divalent Eu 5% too small.", "r²SCAN puts europium's filled 4f states too high, so the real gap may be much wider than r²SCAN's.", "r²SCAN+rVV10 can choose the wrong magnetic order, or give one to a crystal that really has none."], "structure": {"cell": {"a": 7.677, "c": 5.976}, "sites": [["Cs", "2c", 0, 0.5, 0.5], ["Eu", "2a", 0, 0, 0], ["Br", "2b", 0, 0, 0.5], ["Cl", "4g", 0.1799, 0.6799, 0]], "relaxed_in": "r²SCAN+rVV10", "starting_structure": "a calculated one, made by putting other elements into a structure from the Materials Project or the Crystallography Open Database and relaxing it with the learned potential PET-OMat"}, "values": {"band_gap_eV": 3.19, "gap_type": "direct", "valence_top_at": "Γ", "conduction_bottom_at": "Γ", "least_direct_gap_eV": 3.19, "band_gap_with_spin_orbit_eV": null}, "ground_state": {"method": "r²SCAN+rVV10", "program": "our DFT code", "energy_above_hull_meV_per_atom": 24, "band_gap_eV": 1.16, "magnetic_order": "ferromagnetic"}, "notes_on_the_results": {"notes": ["Both edges belong to the majority spin."]}, "run_times": {"this_property": ["Our DFT code, HSE06 single point with band energies (10 atoms, 36 k-points, bands at 4 k-points, spin-polarised): 23 s on 16 vCPUs (AMD EPYC)."]}}